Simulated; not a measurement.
{"formula": "Sc3Al3C", "space_group": "Fd-3m", "property": "Bader charges", "method": {"name": "r²SCAN, with Bader's analysis of the density", "program": "our DFT code", "known_error": "In our tests on over 100 crystals, our DFT code's and VASP's mean charges of an element differed by 0.01 e in the median, and by about 0.3 e at most, in perchlorates, where our DFT code's match a calculation with all the electrons."}, "notes": ["Sites are numbered by element in the order of the structure's list, and are given only where an element's atoms differ by 0.05 e or more.", "A Bader charge is not an oxidation state: in a salt it's usually smaller, and in an alloy it also counts how the atoms share the space.", "Our own script averages the atoms' charges, and gives any maximum of the density on a bond between two like atoms of a non-metal or metalloid to those atoms.", "Electrons between the atoms, as in an electride, count as an atom's unless the density has a maximum there."], "structure": {"origin_choice": 2, "cell": {"a": 12.36}, "sites": [["Sc", "48f", 0.4325, 0.125, 0.125], ["Al", "16c", 0, 0, 0], ["Al", "32e", 0.2066, 0.2066, 0.2066], ["C", "16d", 0.5, 0.5, 0.5]], "relaxed_in": "r²SCAN", "starting_structure": "a calculated one from the Alexandria database"}, "values": {"mean_charges_e": {"Sc": 1.52, "Al": -0.72, "C": -2.37}, "charges_of_unlike_sites_e": {"Al1": -0.57, "Al2": -0.8}, "mean_basin_volumes_Å3": {"Sc": 11.7, "Al": 21.0, "C": 20.0}}, "ground_state": {"method": "r²SCAN", "program": "our DFT code", "energy_above_hull_meV_per_atom": 68, "magnetic_order": "none"}, "run_times": {"this_property": ["Our DFT code, r²SCAN single point with Bader charges (28 atoms, 6×6×6 k-mesh): 31 s on 16 vCPUs (Intel Xeon)."]}}